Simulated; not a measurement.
{"formula": "HfZn2", "space_group": "Fd-3m", "property": "relaxed structure and ground state", "method": {"name": "vdW-DF3-opt2", "program": "VASP 6.6.1", "in_general": "The crystal is relaxed with density functional theory in VASP, a plane-wave PAW code, using vdW-DF3-opt2, a nonlocal van der Waals functional, with spin. DFT starts from a learned potential's guess (PET-MAD or PET-OMat) where that lies near the starting structure, and from the starting structure too where the guess goes far. A few collinear magnetic orders are tried wherever a moment survives, and the relaxation keeps the starting symmetry unless such an order lowers it. All this is at 0 K, for perfectly ordered crystals, without zero-point energy, spin–orbit coupling or a Hubbard U. VASP gives the energies, forces and stresses, and our own optimiser moves the atoms and the cell, with the stress corrected for the finite cutoff."}, "caution": "Some of these results are doubtful; see the notes after them.", "values": {"volume_Å3_per_atom": 16.04, "density_g_per_cm3": 10.67, "formation_energy_eV_per_atom": -0.222, "band_gap_eV": 0.0, "magnetic_order": "ferromagnetic", "net_spin_moment_μB_per_formula_unit": 0.63, "largest_atomic_spin_moment_μB": 0.34}, "structure": {"origin_choice": 2, "cell": {"a": 7.275}, "sites": [["Hf", "8a", 0.125, 0.125, 0.125], ["Zn", "16d", 0.5, 0.5, 0.5]], "relaxed_in": "vdW-DF3-opt2", "starting_structure": "a measured one from the Crystallography Open Database", "before_relaxation": {"space_group": "Fd-3m", "origin_choice": 2, "cell": {"a": 7.32}, "sites": [["Hf", "8a", 0.125, 0.125, 0.125], ["Zn", "16d", 0.5, 0.5, 0.5]]}}, "measured": ["Measured at an unlisted temperature: a = 7.320 Å (Zeitschrift für Naturforschung B 36, 1547, 1981; COD 7221109). The relaxed volume is 1.8% smaller."], "notes_on_the_results": {"notes": ["Relaxed HfZn₂: space group Fd-3m, 6 atoms in the primitive cell, 16.04 Å³ per atom, 10.67 g/cm³", "Neighbours: Hf has 12 Zn at 3.02 Å and 4 Hf at 3.15 Å. Zn has 6 Zn at 2.57 Å and 6 Hf at 3.02 Å [icosahedron].", "Formation energy: −0.222 eV per atom, from hcp Hf (space group P6_3/mmc) and hcp Zn (space group P6_3/mmc).", "Magnetism: ferromagnetic, with a net moment of 0.63 μB per formula unit (μ₀M = 0.151 T). The moments within atomic spheres, whose radii are about 0.4 of each atom's shortest bond and so grow with it, are Hf 0.34 μB. DFT often gives a metal weak moments that the real one lacks, so these may not be real.", "This is the lowest state found from seven collinear starts. On the structure relaxed from parallel spins, rougher runs with fewer k-points give the states these energies in meV per Hf, by the share of Hf–Hf pairs that are opposed: parallel, 0; 1/4 at 3.15 Å and 3/4 at 6.03 Å (0.2 μB on Hf), +10.6; 1/4 at 3.15 Å and 7/12 at 6.03 Å (0.2 μB on Hf), +12.2; no moments, +14.2. With each relaxed and with the full k-points, the best other state lies 9.8 meV per Hf higher.", "Band gap (vdW-DF3-opt2): none, so it is a metal. The density of states at the Fermi level, averaged over about 0.1 eV, is 0.86 per eV per atom. Its spin polarisation is 35%, in favour of the minority spin."]}, "run_times": {"this_calculation": ["VASP, vdW-DF3-opt2 single point, 10 runs: from 17 s (6 atoms, 4×4×4 k-mesh, spin-polarised, light settings) to 4.9 min (12 atoms, 256 k-points, spin-polarised) on 16 vCPUs, summing to 14 min.", "VASP, vdW-DF3-opt2 single point (24 atoms, 108 k-points, spin-polarised, light settings): 5.7 min on 32 vCPUs (Intel Xeon).", "The learned potential PET-OMat, finite-difference Hessian to precondition DFT's relaxation, 2 runs: 11 s (6 atoms) and 13 s (12 atoms) on 4 vCPUs (AMD EPYC).", "VASP, vdW-DF3-opt2 relaxation, 2 runs (spin-polarised, 3 steps): 82 s (6 atoms, 6×6×6 k-mesh) and 12 min (12 atoms, 256 k-points) on 16 vCPUs (AMD EPYC).", "VASP, vdW-DF3-opt2 single point with band energies (6 atoms, 8×8×8 k-mesh, bands at 51 k-points, spin-polarised): 77 s on 16 vCPUs (Intel Xeon).", "Together these used 11 vCPU-hours."]}}